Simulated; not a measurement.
{"formula": "KNa3Th2Te6", "space_group": "C2/m", "property": "Bader charges", "method": {"name": "r²SCAN+rVV10, with Bader's analysis of the density", "program": "our DFT code", "known_error": "In our tests on over 100 crystals, our DFT code's and VASP's mean charges of an element differed by 0.01 e in the median, and by about 0.3 e at most, in perchlorates, where our DFT code's match a calculation with all the electrons."}, "notes": ["A Bader charge is not an oxidation state: in a salt it's usually smaller, and in an alloy it also counts how the atoms share the space.", "Our own script averages the atoms' charges, and gives any maximum of the density on a bond between two like atoms of a non-metal or metalloid to those atoms.", "The values leave out spin–orbit coupling.", "The remaining notes are on the crystal's structure and ground state.", "The gap in r²SCAN+rVV10 is typically 20 to 30% too narrow, by our tests.", "With spin–orbit coupling a gap in r²SCAN+rVV10 is usually too narrow, so it needn't be nearer the real one than the gap without."], "structure": {"cell": {"a": 19.775, "b": 4.573, "c": 9.313, "beta": 101.9}, "sites": [["K", "2a", 0, 0, 0], ["Na", "2c", 0, 0, 0.5], ["Na", "4i", 0.3432, 0, 0.1659], ["Th", "4i", 0.3395, 0, 0.6716], ["Te", "4i", 0.172, 0, 0.5729], ["Te", "4i", 0.1778, 0, 0.1075], ["Te", "4i", 0.4933, 0, 0.7287]], "relaxed_in": "r²SCAN+rVV10", "starting_structure": "a calculated one from the Alexandria database"}, "values": {"mean_charges_e": {"K": 0.77, "Na": 0.86, "Th": 2.05, "Te": -1.24}, "mean_basin_volumes_Å3": {"K": 20.7, "Na": 10.6, "Th": 24.4, "Te": 51.8}}, "ground_state": {"method": "r²SCAN+rVV10", "program": "our DFT code", "energy_above_hull_meV_per_atom": 46, "magnetic_order": "none"}, "run_times": {"this_property": ["Our DFT code, r²SCAN+rVV10 single point with Bader charges (12 atoms, 96 k-points): 20 s on 16 vCPUs (Intel Xeon)."]}}